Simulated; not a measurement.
{"formula": "Ba3Sc4O9", "space_group": "R-3m", "property": "point defect", "of": {"defect": "Ba on Sc's site", "site": ["Sc", "6c", 0, 0, 0.1577]}, "method": {"name": "DD-RSH-CAM supercell at one k-point, with the atoms held where r²SCAN left them after a search in PBEsol, and corrected for its size", "program": "VASP 6.6.1, with our DFT code for the band gap and the permittivities, and pydefect 0.10.1 for the correction", "known_error": "This sort of defect wasn't checked systematically, but donors' levels deeper than 0.1 eV were 0.4 eV from measured ones on average, and anion vacancies' 0.2 eV."}, "notes": ["Charges from +1 to −1 were calculated, in a supercell of 64 atoms whose images lie 10.4 Å apart. There, at one mean-value k-point, away from Γ, VASP relaxed nine defect structures with PBEsol, and then, with r²SCAN, the best at each charge that the defect held. A relaxation stops, often at its first step in the second functional, once it is predicted to gain under 4 meV more in the first or 8 meV in the second, and that gain is counted. One that runs out of steps may have up to 50 meV left. The size correction (after Kumagai and Oba) uses a static permittivity of 24 to 31 by axis. Of two sites it is on the one that is lowest at a charge of −1, by 0.48 eV in PBEsol. Its other charges were started only there, and on another site its levels may differ.", "Only the nearest neighbours are listed, so longer bonds may be left out.", "In our tests on nine oxides of Zn, Cd or main-group metals, DD-RSH-CAM's gap was always wider than the measured one, by 0.7 eV on average. So this gap may be too wide, and levels may lie nearer one edge or both than is given.", "The remaining notes are on the crystal's structure and ground state.", "The gap in r²SCAN is typically 20 to 30% too narrow, by our tests."], "caution": "Some of these results are doubtful; see the notes after them.", "values": {"host_band_gap_eV": 6.1, "stable_charges": [0, -1], "further_charges_may_be_stable": true, "transition_levels": [{"charges": "0/-1", "above_valence_band_eV": 1.98, "below_conduction_band_eV": 4.12}]}, "structure": {"cell": {"a": 5.789, "c": 23.816}, "sites": [["Ba", "3a", 0, 0, 0], ["Ba", "6c", 0, 0, 0.4211], ["Sc", "6c", 0, 0, 0.1577], ["Sc", "6c", 0, 0, 0.2821], ["O", "9e", 0.5, 0, 0], ["O", "18h", 0.1614, 0.8386, 0.7769]], "relaxed_in": "r²SCAN", "starting_structure": "a calculated one, made by putting other elements into a structure from the Materials Project or the Crystallography Open Database and relaxing it with the learned potential PET-OMat"}, "ground_state": {"method": "r²SCAN", "program": "our DFT code", "energy_above_hull_meV_per_atom": 0, "magnetic_order": "none"}, "notes_on_the_results": {"notes": ["VASP then ran DD-RSH-CAM on three of the defect's structures and on the perfect cell, with the atoms held. Those are the states that were stable in r²SCAN or might become so, and the hybrid hasn't tested any other charge. The valence-band top is the perfect cell's highest level, moved by r²SCAN's step from its k-point to the true top, and the gap of 6.1 eV is DD-RSH-CAM's by our DFT code. DD-RSH-CAM's share of exact exchange falls from 100% at short range to 23% at long range, which is the inverse of the crystal's electronic permittivity, and is half way between at 0.3 Å.", "As the Fermi level rises through the gap, the defect's charge goes from 0 to −1. (0/−1) lies 1.98 eV above the valence-band top and 4.12 eV below the conduction-band bottom. No positive state was found to be stable in the gap (but no starting structure put a second hole into the first one's distortion).", "Counting from the valence-band top, the study from r²SCAN's energies, in HSE06's gap of 5.0 eV, has (0/−1) at 1.37 eV. That puts (0/−1) 3.58 eV below HSE06's conduction-band bottom. That study's energy at a charge of 0 isn't plain r²SCAN's, whose self-interaction tends to spread a carrier. The trapped hole's energy is taken from its orbital, as calculated in the same structure without that carrier.", "At a charge of −1, it has 6 O at 2.36 to 2.61 Å, where Sc had 6 O at 2.06 to 2.25 Å. At a charge of 0, with one unpaired electron and 87% of the atoms' spin on two O, it has 6 O at 2.36 to 2.63 Å, where Sc had 6 O at 2.06 to 2.25 Å, and lies 0.3 Å off the site, and one O atom has moved 1.2 Å off its site.", "With self-interaction taken out, the study in r²SCAN traps a hole 1.37 eV from the valence-band top, at a charge of 0. Methods can differ by half an eV or more on such a carrier, even on one structure.", "At a charge of +1, r²SCAN's own state would be stable. It is left out, since this method can't put a further hole's energy on the same footing as the trapped first one's, so the defect may well turn positive."]}, "run_times": {"this_property": ["Our DFT code, r²SCAN DFPT permittivity and Born charges with their ground state (16 atoms, 49 k-points, further k-points of its own for the field's response): 9 s on 16 vCPUs (AMD EPYC).", "Our DFT code, RPA@r²SCAN dielectric matrix at one q-point with its ground state (16 atoms, 4 k-points, 961 empty bands, 150 eV screening cutoff): 15 s on 16 vCPUs (AMD EPYC).", "Our DFT code, DD-RSH-CAM single point (16 atoms, 25 k-points): 34 s on 16 vCPUs (AMD EPYC).", "Our DFT code, DD-RSH-CAM's screened stand-in single point with band energies (16 atoms, 25 k-points, bands at 4 k-points): 68 s on 16 vCPUs (AMD EPYC).", "Our DFT code, r²SCAN single point (16 atoms, 49 k-points): 5 s on 4 vCPUs (AMD EPYC).", "Our DFT code, HSE06 single point with band energies (16 atoms, 25 k-points, bands at 4 k-points): 52 s on 16 vCPUs (AMD EPYC).", "Our DFT code, r²SCAN single point with band energies (16 atoms, 108 k-points, bands at 4 k-points): 9 s on 4 vCPUs (AMD EPYC).", "Our DFT code, r²SCAN DFPT Γ-point phonons, permittivity and Born charges with their ground state (16 atoms, 49 k-points, further k-points of its own for the field's response): 27 s on 16 vCPUs (AMD EPYC).", "pydefect, finite-size charge corrections, 15 runs: 2 to 3 s each on 4 vCPUs (AMD EPYC), summing to 34 s.", "Its runs, timed or not, include those on the perfect crystal, and the semilocal search for the defect's structures."]}}